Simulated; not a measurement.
{"formula": "RuCuAl2", "space_group": "P4/mmm", "property": "relaxed structure and formation energy", "method": {"name": "r²SCAN", "program": "dft", "known_error": "On alloys and other crystals with few anions or none in our tests, it missed measured formation enthalpies by 0.05 eV per atom and volumes by 1.5% on average. Its competing phases and elements may have used any of our builds. Put on one zero, their energies agreed within 0.13 meV per atom in nine of ten, but about one magnetic run in fifty ended in another state."}, "notes": ["A learned potential took the relaxation's first steps, and DFT finished it. No distortion of lower symmetry was looked for, except any that an order of spins or orbitals brings, so the crystal may be unstable against one.", "The hull is built from a list of measured and predicted phases of these elements, in the same method. Most of those were relaxed by a learned potential and then loosely by DFT, which in a few left the potential's cell as it was.", "In our tests the cohesive energies of 22 transition metals missed by 0.4 eV per atom on average, and a compound carries its elements' errors in proportion.", "The states at the Fermi level are averaged over about 0.1 eV.", "The formation energy is relative to hcp Ru, fcc Cu and fcc Al.", "Our list of phases has no other structure of this formula, so none was compared."], "structure": {"cell": {"a": 3.042, "c": 5.673}, "sites": [["Ru", "1a", 0, 0, 0], ["Cu", "1b", 0, 0, 0.5], ["Al", "2h", 0.5, 0.5, 0.2423]], "relaxed_in": "r²SCAN", "before_relaxation": {"source": "a calculated one from the Alexandria database", "space_group": "P4/mmm", "cell": {"a": 3.073, "c": 5.709}, "sites": [["Ru", "1a", 0, 0, 0], ["Cu", "1b", 0, 0, 0.5], ["Al", "2h", 0.5, 0.5, 0.2422]]}}, "values": {"formation_energy_eV_per_atom": -0.567, "energy_above_hull_meV_per_atom": 21, "cohesive_energy_eV_per_atom": 4.91, "band_gap_eV": 0.0, "states_at_fermi_level_per_eV_per_atom": 0.3, "unenhanced_sommerfeld_coefficient_mJ_per_K2_per_mol_of_atoms": 0.71, "density_g_per_cm3": 6.92, "volume_Å3_per_atom": 13.12, "magnetic_order": "none", "dimensions_of_bonding": 3, "is_polar": false, "nearest_neighbours_Å": {"Ru–Al": 2.55, "Cu–Al": 2.6}, "neighbours": {"Ru": "8 Al at 2.55 Å, 2 Cu at 2.84 Å and 4 Ru at 3.04 Å", "Cu": "8 Al at 2.60 Å, 2 Ru at 2.84 Å and 4 Cu at 3.04 Å", "Al": "4 Ru at 2.55 Å, 4 Cu at 2.60 Å and 2 Al at 2.75 and 2.92 Å"}, "lowest_mixture_of_other_formulas": [{"formula": "RuAl2", "space_group": "Fddd", "share_of_atoms": 0.404, "formation_energy_eV_per_atom": -0.769, "structure_is_from": "the Materials Project"}, {"formula": "Ru2CuAl3", "space_group": "Cmmm", "share_of_atoms": 0.346, "formation_energy_eV_per_atom": -0.665, "structure_is_from": "Alexandria"}, {"formula": "Cu10Al3", "space_group": "P6_3/m", "share_of_atoms": 0.25, "formation_energy_eV_per_atom": -0.188, "structure_is_by_analogy": true}], "energy_above_that_mixture_meV_per_atom": 21}, "notes_on_the_results": {"notes": ["No lower state came from starting with parallel spins."]}, "run_times": {"relaxation_and_ground_state": ["The learned potential PET-MAD, first guess at the structure, which DFT may not use (4 atoms): 13 s on 4 vCPUs (AMD EPYC).", "r²SCAN single point, 4 runs (4 atoms): from 4 s (576 k-points, light settings) to 7 s (576 k-points, spin-polarised, light settings) on 4 vCPUs (AMD EPYC), summing to 22 s.", "r²SCAN relaxation (4 atoms, 720 k-points, 5 steps): 10 s on 4 vCPUs (AMD EPYC).", "r²SCAN relaxation (4 atoms, 3,872 k-points, 6 steps): 11 s on 16 vCPUs (AMD EPYC).", "r²SCAN single point with band energies (4 atoms, 810 k-points, bands at 342 k-points): 9 s on 4 vCPUs (AMD EPYC).", "Together these used 6.5 vCPU-minutes."]}}